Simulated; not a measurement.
{"formula": "Hf3PdSb7", "space_group": "Pnma", "property": "Bader charges", "method": {"name": "r²SCAN, with Bader's analysis of the density", "program": "our DFT code", "known_error": "In our tests on over 100 crystals, our DFT code's and VASP's mean charges of an element differed by 0.01 e in the median, and by about 0.3 e at most, in perchlorates, where our DFT code's match a calculation with all the electrons."}, "notes": ["Sites are numbered by element in the order of the structure's list, and are given only where an element's atoms differ by 0.05 e or more.", "A Bader charge is not an oxidation state: in a salt it's usually smaller, and in an alloy it also counts how the atoms share the space.", "Our own script averages the atoms' charges, and gives any maximum of the density on a bond between two like atoms of a non-metal or metalloid to those atoms.", "Electrons between the atoms, as in an electride, count as an atom's unless the density has a maximum there.", "The values leave out spin–orbit coupling."], "structure": {"cell": {"a": 17.554, "b": 3.966, "c": 14.652}, "sites": [["Hf", "4c", 0.1073, 0.25, 0.0868], ["Hf", "4c", 0.1303, 0.25, 0.5324], ["Hf", "4c", 0.1516, 0.25, 0.8113], ["Pd", "4c", 0.0645, 0.25, 0.3101], ["Sb", "4c", 0.2172, 0.25, 0.3202], ["Sb", "4c", 0.252, 0.25, 0.9801], ["Sb", "4c", 0.2725, 0.25, 0.6479], ["Sb", "4c", 0.4059, 0.25, 0.1765], ["Sb", "4c", 0.4283, 0.25, 0.4401], ["Sb", "4c", 0.4634, 0.25, 0.929], ["Sb", "4c", 0.4795, 0.25, 0.6951]], "relaxed_in": "r²SCAN", "starting_structure": "a calculated one from the Materials Project"}, "values": {"mean_charges_e": {"Hf": 1.5, "Pd": -0.57, "Sb": -0.56}, "charges_of_unlike_sites_e": {"Sb1": -0.29, "Sb2": -0.69, "Sb3": -0.68, "Sb4": -0.65, "Sb5": -0.93, "Sb6": -0.33, "Sb7": -0.35}, "mean_basin_volumes_Å3": {"Hf": 15.5, "Pd": 19.5, "Sb": 27.0}}, "ground_state": {"method": "r²SCAN", "program": "our DFT code", "energy_above_hull_meV_per_atom": 5, "magnetic_order": "none"}, "run_times": {"this_property": ["Our DFT code, r²SCAN single point with Bader charges (44 atoms, 108 k-points): 1.7 min on 16 vCPUs (AMD EPYC)."]}}